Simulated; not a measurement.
{"formula": "KEuBr3", "space_group": "Cmcm", "property": "relaxed structure and formation energy", "method": {"name": "r²SCAN+rVV10", "program": "dft"}, "notes": ["A learned potential took the relaxation's first steps, and DFT finished it. No distortion of lower symmetry was looked for, except any that an order of spins or orbitals brings, so the crystal may be unstable against one.", "The hull is built from a list of measured and predicted phases of these elements, in the same method. Most of those were relaxed by a learned potential and then loosely by DFT, which in a few left the potential's cell as it was.", "A label such as Br1 counts that element's sites, in the structure's order.", "The formation energy is relative to bcc K, distorted bcc Eu (antiferromagnetic in r²SCAN+rVV10) and solid Br₂.", "r²SCAN can make the volume of a compound of divalent Eu 5% too small.", "r²SCAN+rVV10 can choose the wrong magnetic order, or give one to a crystal that really has none."], "caution": "Some of these results are doubtful; see the notes after them.", "structure": {"cell": {"a": 4.357, "b": 14.102, "c": 10.982}, "sites": [["K", "4c", 0, 0.2504, 0.25], ["Eu", "4a", 0, 0, 0], ["Br", "4c", 0, 0.9198, 0.25], ["Br", "8f", 0, 0.36, 0.562]], "relaxed_in": "r²SCAN+rVV10", "before_relaxation": {"source": "a calculated one, made by putting other elements into a structure from the Materials Project or the Crystallography Open Database and relaxing it with the learned potential PET-OMat", "space_group": "Cmcm", "cell": {"a": 4.426, "b": 14.67, "c": 11.203}, "sites": [["K", "4c", 0, 0.2523, 0.25], ["Eu", "4a", 0, 0, 0], ["Br", "4c", 0, 0.9207, 0.25], ["Br", "8f", 0, 0.3646, 0.5612]]}}, "values": {"formation_energy_eV_per_atom": -2.183, "energy_above_hull_meV_per_atom": 25, "cohesive_energy_eV_per_atom": 3.74, "band_gap_eV": 1.05, "gap_is_direct": true, "least_direct_gap_eV": 1.05, "density_g_per_cm3": 4.24, "volume_Å3_per_atom": 33.74, "magnetic_order": "ferromagnetic", "kind_of_order_is_decided_in_this_method": false, "net_moment_μB_per_formula_unit": 7.0, "dimensions_of_bonding": 3, "is_polar": false, "nearest_neighbours_Å": {"Eu–Br": 2.97, "K–Br": 3.23}, "neighbours": {"K": "8 Br (2 at 3.23, 4 at 3.38 and 2 at 3.76 Å)", "Eu": "6 Br (2 at 2.97 and 4 at 3.02 Å) [EuBr₆ octahedron]", "Br1": "2 Eu at 2.97 Å and 2 K at 3.23 Å", "Br2": "2 Eu at 3.02 Å (92° apart) and 3 K (2 at 3.38 and 1 at 3.76 Å)"}, "lowest_mixture_of_other_formulas": [{"formula": "KEu2Br5", "space_group": "P2_1/c", "share_of_atoms": 0.8, "formation_energy_eV_per_atom": -2.265, "structure_is_by_analogy": true}, {"formula": "KBr", "space_group": "Fm-3m", "share_of_atoms": 0.2, "formation_energy_eV_per_atom": -1.979, "structure_is_from": "the Materials Project"}], "energy_above_that_mixture_meV_per_atom": 25}, "notes_on_the_results": {"notes": ["Through its 6 Br, Eu shares edges with 2 Eu, and corners with 2 Eu (Eu–Br–Eu 135°). That count leaves out K.", "Learned potentials relaxed some other structures of this formula and put them higher, and DFT didn't calculate them, so one may still be lower. The nearest is in space group Pnma, and is estimated to lie about 10 meV per atom higher.", "The relaxed crystal is itself among the listed phases, one built by analogy with a form of KCaBr₃.", "The magnetic order is undecided, since the lowest states are too close to rank with confidence.", "The gap depends on the order: in r²SCAN+rVV10 and on the same k-points, another state, with opposed spins and no net moment, has a gap that is 0.11 eV wider.", "The band gap is direct, at the zone-boundary point k = (0, 1, 0). Both edges of the gap belong to the majority spin. The valence bands are as high at Γ, to within 0.01 eV. r²SCAN puts europium's filled 4f states too high, so the real gap may be much wider than r²SCAN's. Here k is in the reciprocal axes of the conventional cell."], "on_the_method": {"known_error": "On compounds with a large volume per atom in our tests, it missed measured formation enthalpies by 0.06 eV per atom and volumes by 1.7% on average. Its competing phases and elements may have used any of our builds. Put on one zero, their energies agreed within 0.13 meV per atom in nine of ten, but about one magnetic run in fifty ended in another state."}}, "run_times": {"relaxation_and_ground_state": ["r²SCAN+rVV10 single point, 4 runs (10 atoms, spin-polarised): from 22 s (48 k-points, light settings) to 46 s (24 k-points) on 4 vCPUs, summing to 1.9 min.", "r²SCAN+rVV10 single point, 13 runs (spin-polarised): from 7 s (20 atoms, 24 k-points, light settings) to 30 s (40 atoms, 32 k-points, light settings) on 16 vCPUs, summing to 2.8 min.", "r²SCAN+rVV10 relaxation (10 atoms, 24 k-points, spin-polarised, 6 steps): 11 s on 16 vCPUs (AMD EPYC).", "r²SCAN+rVV10 single point with band energies, 2 runs (10 atoms, 160 k-points, spin-polarised): 14 s (bands at 8 k-points) and 17 s (bands at 52 k-points) on 16 vCPUs (AMD EPYC).", "Together these used 64 vCPU-minutes."]}}